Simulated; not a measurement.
{"formula": "YbB2O4", "space_group": "Pbcn", "property": "plasma frequency and Fermi velocity", "method": {"name": "r²SCAN", "program": "The DFT code and BoltzTraP2 26.3.1", "known_error": "In our tests on 28 metals, its plasma frequencies missed the measured ones by 13% in the median and were mostly too high, most of all in the magnets Fe and FeSn, at 1.7 and 2.6 times the measured."}, "notes": ["BoltzTraP2 interpolated the bands from 306 irreducible k-points. The sums over the Fermi surface are at 300 K, without spin–orbit coupling. The plasma frequency is Drude's, unscreened. All electrons are taken to have one mean free path λ, which isn't calculated. Correlations that make electrons heavier are left out.", "The remaining notes are on the crystal's structure and ground state.", "r²SCAN binds trivalent Yb too weakly, by about 0.6 eV for each Yb atom beyond its usual error, and divalent YbCl₂ by 0.4, in our tests against measurement."], "caution": "Some of these results are doubtful; see the notes after them.", "values": {"plasma_frequency_eV": 0.57, "rms_fermi_velocity_1e5_m_per_s": 1.45, "resistivity_times_mean_free_path_1e-16_ohm_m2": 483, "lowest_plasma_frequency_eV": 0.51, "highest_plasma_frequency_eV": 0.65, "resistivity_times_mean_free_path_along_best_axis_1e-16_ohm_m2": 395, "resistivity_times_mean_free_path_along_worst_axis_1e-16_ohm_m2": 555}, "structure": {"cell": {"a": 11.636, "b": 4.292, "c": 6.257}, "sites": [["Yb", "4c", 0, 0.2254, 0.25], ["B", "8d", 0.1927, 0.3277, 0.6281], ["O", "8d", 0.0867, 0.2268, 0.5917], ["O", "8d", 0.2082, 0.3497, 0.1508]], "relaxed_in": "r²SCAN", "starting_structure": "a guess, made by putting other elements into another crystal's structure, and relaxing or resizing it with learned potentials"}, "ground_state": {"method": "r²SCAN", "program": "dft", "energy_above_hull_meV_per_atom": 30, "magnetic_order": "none"}, "notes_on_the_results": {"notes": ["The plasma frequency is 0.65 eV along c, 0.53 along b and 0.51 along a, with a root mean square of 0.57. On their own k-mesh, these sums have 0.065 states per eV and atom at the Fermi level.", "The resistivity times λ is 395 × 10⁻¹⁶ Ω m² along c, 532 along b and 555 along a, with a harmonic mean of 483.", "r²SCAN puts ytterbium's filled 4f states too high, so the real crystal may be a semiconductor, with no Fermi surface.", "In this method it has few carriers, whose number rests on a slight overlap of the bands, so these figures are only rough.", "The remaining notes are on the crystal's structure and ground state.", "r²SCAN puts ytterbium's filled 4f states too high, which often closes a gap. In that functional the crystal's electrons nearly fill whole bands, so the real one may well be a semiconductor.", "Spin–orbit coupling takes the ground state's density of states at the Fermi level from 0.09 to 2.66 per eV per atom. So large a change may come from a sharp peak, and is then unreliable."]}, "run_times": {"this_property": ["r²SCAN single point with band energies, 5 runs (28 atoms, 140 k-points): from 18 s (bands at 306 k-points) to 57 s (bands at 320 k-points) on 16 vCPUs, summing to 3.0 min.", "BoltzTraP2, band interpolation and Boltzmann transport, 3 runs (28 atoms, 30 bands): from 8 s (135 irreducible k-points) to 9 s (306 irreducible k-points) on 4 vCPUs (AMD EPYC), summing to 26 s.", "Together these used 50 vCPU-minutes."]}}